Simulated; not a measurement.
{"formula": "Sr2NiIrZn6", "space_group": "R-3m", "property": "plasma frequency and Fermi velocity", "method": {"name": "r²SCAN", "program": "The DFT code and BoltzTraP2 26.3.1", "known_error": "In our tests on 28 metals, its plasma frequencies missed the measured ones by 13% in the median and were mostly too high, most of all in the magnets Fe and FeSn, at 1.7 and 2.6 times the measured."}, "notes": ["BoltzTraP2 interpolated the bands from 757 irreducible k-points. The sums over the Fermi surface are at 300 K, without spin–orbit coupling. The plasma frequency is Drude's, unscreened. All electrons are taken to have one mean free path λ, which isn't calculated. Correlations that make electrons heavier are left out."], "values": {"plasma_frequency_eV": 2.76, "rms_fermi_velocity_1e5_m_per_s": 3.87, "resistivity_times_mean_free_path_1e-16_ohm_m2": 27.3, "lowest_plasma_frequency_eV": 2.7, "highest_plasma_frequency_eV": 2.88, "resistivity_times_mean_free_path_along_best_axis_1e-16_ohm_m2": 25.5, "resistivity_times_mean_free_path_along_worst_axis_1e-16_ohm_m2": 28.2}, "structure": {"cell": {"a": 6.363, "c": 17.296}, "sites": [["Sr", "6c", 0, 0, 0.2108], ["Ni", "3a", 0, 0, 0], ["Ir", "3b", 0, 0, 0.5], ["Zn", "18h", 0.1464, 0.8536, 0.6075]], "relaxed_in": "r²SCAN", "starting_structure": "a calculated one from the Alexandria database"}, "ground_state": {"method": "r²SCAN", "program": "dft", "energy_above_hull_meV_per_atom": 5, "magnetic_order": "none"}, "notes_on_the_results": {"notes": ["The plasma frequency is 2.70 eV in the ab plane and 2.88 along c, with a root mean square of 2.76. On their own k-mesh, these sums have 0.39 states per eV and atom at the Fermi level.", "The resistivity times λ is 28.2 × 10⁻¹⁶ Ω m² in the ab plane and 25.5 along c, with a harmonic mean of 27.3.", "The remaining notes are on the crystal's structure and ground state.", "The crystal's relaxation began in space group C2/m with 10 atoms in the primitive cell, and ended within 0.03 Å of the higher symmetry of space group R-3m."]}, "run_times": {"this_property": ["r²SCAN single point with band energies, 5 runs (10 atoms, 6×6×6 k-mesh): from 15 s (bands at 114 k-points) to 25 s (bands at 757 k-points) on 16 vCPUs (AMD EPYC), summing to 1.7 min.", "BoltzTraP2, band interpolation and Boltzmann transport, 3 runs (10 atoms, 6 bands): from 5 s (114 irreducible k-points) to 6 s (757 irreducible k-points) on 4 vCPUs (Intel Xeon), summing to 16 s.", "Together these used 28 vCPU-minutes."]}}